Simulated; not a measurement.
{"material": "amorphous Hf₇₈La₂₂ oxynitride with 44% N", "nominal_atomic_percent": {"Hf": 30.6, "La": 8.63, "N": 26.74, "O": 34.03}, "how_its_cells_were_made": "The learned potential PET-MAD-S 1.6 cooled 6 melts of about 100 atoms (starting temperature 4100 to 4500 K) at 91 to 99 K/ps, with its pressure corrected to DFT's, to 45% of their starting temperature, and then to 300 K in a few ps. VASP, in r²SCAN+rVV10 without spin, then relaxed each glass's atoms and volume at 0 K. Springs kept the hot anions from pairing. So fast a quench leaves more disorder than a real glass has, and the composition may really crystallise or unmix.", "cell": "Number 4 of 6. One cell's values scatter about the glass's.", "atoms_in_the_cell": {"Hf": 30, "La": 9, "N": 27, "O": 33}, "structure": {"method": "A learned potential's quench, last relaxed in r²SCAN+rVV10 by our DFT code.", "cubic_cell_side_angstrom": 11.397, "positions_angstrom": {"Hf": [[8.57, 9.1, 0.68], [5.9, 9.74, 10.36], [2.48, 8.46, 0.4], [7.76, 10.94, 5.72], [2.12, 5.29, 9.66], [3.84, 3.87, 6.99], [9.35, 10.51, 9.22], [7.22, 8.52, 7.37], [2.26, 0.93, 5.73], [7.32, 1.35, 10.93], [10.83, 10.17, 6.17], [2.81, 10.86, 2.98], [0.92, 4.16, 6.26], [10.69, 6.54, 11.02], [10.18, 1.84, 5.43], [1.13, 2.36, 2.82], [0.16, 8.24, 2.77], [0.86, 8.84, 9.16], [5.86, 10.29, 2.17], [4.03, 7.41, 8.29], [5.23, 7.13, 1.0], [1.44, 5.59, 1.57], [4.93, 9.67, 5.58], [5.35, 3.97, 9.74], [1.96, 8.45, 5.39], [0.53, 11.2, 0.64], [5.55, 0.76, 7.65], [8.24, 2.57, 7.94], [10.35, 3.2, 0.2], [10.17, 4.53, 3.69]], "La": [[3.83, 2.46, 0.94], [10.41, 6.94, 7.02], [3.95, 5.23, 3.7], [7.75, 7.49, 3.58], [0.48, 1.66, 8.62], [5.46, 1.79, 4.27], [7.11, 4.23, 1.5], [7.76, 6.23, 9.69], [8.91, 0.57, 2.56]], "N": [[0.38, 2.82, 4.67], [8.62, 2.3, 0.8], [2.36, 3.93, 2.4], [6.69, 8.51, 5.42], [9.06, 9.66, 7.19], [6.85, 8.47, 1.64], [1.47, 9.73, 1.92], [3.73, 8.28, 6.44], [0.56, 7.52, 0.83], [6.86, 11.1, 3.86], [9.65, 11.32, 4.94], [7.17, 10.98, 0.65], [7.23, 1.46, 6.51], [0.72, 4.94, 11.15], [5.89, 2.74, 11.25], [4.21, 0.42, 6.13], [8.63, 1.03, 9.24], [1.89, 10.39, 4.88], [2.12, 2.62, 7.08], [7.25, 3.99, 8.91], [2.44, 7.5, 9.66], [6.24, 10.34, 7.18], [4.07, 5.39, 8.38], [4.51, 9.16, 0.39], [3.25, 6.63, 1.21], [5.8, 8.07, 9.01], [10.66, 7.67, 9.34]], "O": [[0.81, 5.03, 8.13], [4.93, 3.8, 5.38], [5.82, 6.23, 2.69], [10.09, 10.45, 11.27], [8.45, 5.29, 3.23], [2.08, 0.93, 1.43], [10.64, 5.18, 5.54], [7.95, 9.23, 9.99], [8.23, 6.75, 7.48], [9.65, 9.06, 2.42], [5.29, 3.41, 2.62], [4.83, 2.63, 8.26], [5.59, 0.16, 9.67], [0.12, 1.67, 10.9], [5.92, 5.65, 11.15], [11.17, 6.1, 2.84], [11.04, 8.49, 4.95], [11.14, 0.8, 2.27], [10.16, 2.81, 7.25], [3.28, 3.8, 10.39], [9.44, 4.78, 10.81], [1.59, 10.09, 10.62], [8.89, 7.17, 0.3], [11.0, 3.59, 2.02], [4.33, 9.59, 3.56], [1.88, 7.41, 3.73], [0.85, 8.63, 7.15], [2.53, 5.09, 5.75], [9.06, 2.68, 4.01], [2.75, 1.44, 3.89], [4.56, 0.46, 2.24], [11.25, 10.67, 8.59], [0.32, 0.63, 6.49]]}}, "density": {"method": "The volume that VASP's r²SCAN+rVV10 gave after the learned potential's quench.", "known_error": "It was 4% from the measured density (root mean square) in 45 oxide glasses and dense films.", "g_per_cm3": 8.43}, "thermal_conductivity": {"method": "Calculated by the harmonic theory of Allen and Feldman, in r²SCAN+rVV10 without spin, by our plane-wave PAW DFT code. That relaxed the cell's atoms again at its volume, to 0.003 eV/Å, and found its force constants by perturbation theory, at 500 eV and Γ. They were interpolated to 4×4×4 wavevectors, with the long-ranged forces of the Born charges. A mode's diffusivity sums its couplings to the others by the heat flux, and we gave that sum's delta function a Gaussian's standard deviation of 1 meV, which is four spacings of the lower half of the modes. The modes have Bose–Einstein statistics, and the structure is frozen at every temperature. Anharmonicity, the long free paths of sound waves, any electrons' heat and a film's interfaces are left out.", "known_error": "It usually reads low, and it failed its check on films. For about 55 bulk oxide glasses at room temperature, it gave a median 0.8 of the measured value, and 0.65 to 1.1 for eight in ten. About a quarter of those were measured as diffusivities, which we multiplied by our own heat capacities. For 19 oxide and nitride films the median was 0.8 too, but that range was 0.5 to 1.6, and it predicted the changes between one laboratory's films no better than assuming none. In–Zn and In–Ga–Zn oxides read 0.45 to 0.75, and no oxide of Hf or Zr could be checked. Other temperatures are nearly unchecked, and the cold values can be much lower still, as Si₃N₄'s was at 100 K.", "at_300_k_w_per_m_k": 0.704, "along_x_y_and_z_at_300_k_w_per_m_k": [0.738, 0.651, 0.724], "by_temperature_w_per_m_k": {"100 K": 0.381, "150 K": 0.499, "200 K": 0.589, "250 K": 0.656, "300 K": 0.704, "400 K": 0.765, "500 K": 0.8, "600 K": 0.82}}, "dielectric_response": {"method": "Perturbation theory in r²SCAN+rVV10 by our DFT code, on a shifted 2×2×2 mesh, with the ions' part from the harmonic modes at Γ. One soft mode can dominate that part in a cell.", "known_error": "These weren't themselves checked against measurements. In 356 oxide cells both constants were a median 2% above those of a method in VASP, whose static constant erred by about 25% against measured oxides. That one was 1.6 to 1.8 times too high for five of nine films with much La or Zr, and only 0.4 to 0.6 of the four highest measured constants, those of Nb₂O₅, SrTa₂O₆, LaLuO₃ and a bismuth borate.", "electronic_dielectric_constant": 5.28, "static_dielectric_constant": 21.9, "mean_born_charges_e": {"Hf": 4.55, "La": 4.25, "N": -3.21, "O": -2.67}}, "run_times": ["r²SCAN+rVV10 relaxation, perturbation theory with a field and Allen–Feldman sums in our DFT code (99 atoms): 885 s on 16 vCPUs (AMD EPYC)."]}